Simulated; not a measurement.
{"defect": "N in place of O", "place": "0.0 Å into the amorphous Al₂O₃ from interface 1, amorphous InGaZn₄O₇ under amorphous Al₂O₃", "stack": "amorphous Al₂O₃ on amorphous InGaZn₄O₇", "series": ["N on the O site in a stack of amorphous Al₂O₃ on amorphous InGaZn₄O₇, by its depth at interface 1, amorphous InGaZn₄O₇ under amorphous Al₂O₃"], "model": "The clean cell has 273 atoms and is 11.0 × 11.0 Å in the plane. It repeats 14 Å of amorphous InGaZn₄O₇ and 11 Å of amorphous Al₂O₃, with no vacuum. The periodic stack has 14 Å of amorphous InGaZn₄O₇ and 11 Å of amorphous Al₂O₃, with two abrupt interfaces and no hydrogen. Both glasses were melted and quenched together, with walls to keep their cations from mixing, on the learned potential NEP89, and then annealed on the learned potential PET-MAD, while a restraint kept the layers from polarising along the normal. This one was chosen from 10 that r²SCAN relaxed, by their energies, gaps, built-in fields and odd coordinations. r²SCAN aged it by keeping whichever of 490 local disturbances lowered it, and relaxed its atoms and its period at a fixed area. The disorder of so small a cell leaves a built-in field of about 0.6 V/nm in the amorphous Al₂O₃, in r²SCAN. It is one model of many possible local structures.", "method": "Plane-wave PAW DFT in our DFT code, with waves that fade out about a cutoff of 510 eV and end at 561, the one k-point (¼, ¼, ¼) and 0.01 eV of Gaussian smearing. The meta-GGA r²SCAN and the screened hybrid HSE06 each relaxed all the atoms, at a fixed lattice. The learned potential PET-MAD, which knows no charge, relaxed 42 starts near this site and proposed 11 forms. Rough neutral single points, and then the relaxed states' orbitals, suggested which charges could be stable with the Fermi level between about -0.1 and 4.1 eV on HSE06's scale below. No charge past ±4 was tried, nor past ±2 in a cell that differs from the clean one only by an O atom or an added H. This case is an exception, as its search went on to +5. r²SCAN relaxed the likeliest forms, and some that were built by rule, with the charge +5, +4, +3, +2, +1, 0 or −1. In each charge that it held, it also relaxed any new form among the lowest two that another learned potential found from those forms and 32 or more distortions. That search had two rounds, whose starts and forms are counted together, repeats included. The second had more and other distortions, and handed up to twice as many forms to r²SCAN. There were also starts with the guest bonded to nearby O atoms, as nitrite, sulfite or selenite, and with any H of its own as a proton beside it. In the end, in the model of the images, one Gaussian and its dipole were replaced, unless that gave a lower energy, by three Gaussian charges of either sign, at the defect's centre and 4 Å above and below it, which add up to its own and are fitted to the far atoms' potential. The forms were then ranked again. HSE06 relaxed the lowest of them and further starts, with the charge +5, +4, +3, +2, +1, 0 or −1. Each charge's lowest state was then solved again, in every functional, with a free spin and a search for lower electronic states. A charge counts only if it stays at the defect. Its periodic images are removed by this study's own solution of Komsa and Pasquarello's model, with a Gaussian charge and a fitted dipole between layers of calculated permittivity, lined up at the far atoms. As a check, HSE06 relaxed each state again in a cell of twice the area, without that search. A layer's band edges are calculated apart, in the same functional on a k-mesh, and lined up by the potential at its inner atoms. They are the bulk material's, and lack a thin layer's confinement, though a monolayer's are those of the lone sheet. A crystal's have r²SCAN's shift from spin–orbit coupling, which nothing else has, and a glass's lie in the tails of its bands. No energy has vibrations or temperature.", "known_errors": "Against 10 measured levels of dangling bonds at Si and SiC under SiO₂, HSE06 was 0.58 eV off on average (28% of the gap). That failed our check, as it did no better between like cases than predicting no change. On Si its +1/0 levels were on average 0.31 eV too low (28%), and its 0/−1 levels 0.13 eV too high (12%). On SiC those of a C adatom over a second-layer C, which may not be the measured centre, were 2.01 eV too high (62%). Against 46 measured levels of main-group defects in bulk crystals, placed in the middle of such stacks' channels, HSE06 gave a value for 43, and was 0.13 eV off on average (7% of the gap). That missed our marks, but beat predicting no change between like cases. Against 24 measured levels of transition metals placed likewise, HSE06 was 0.18 eV off on average (13% of the gap). That passed our check. Against 9 measured levels in insulators, which are less surely assigned, HSE06 gave a value for 7, and was 0.54 eV off on average (8% of the insulator's calculated gap), mostly too low. That missed our marks, but beat predicting no change between like cases. Against 36 measured valence offsets at insulators, HSE06 was 0.73 eV off on average (36% of their size), mostly too low. That missed our marks, but beat predicting no change between like cases. HSE06's isotropic hyperfine couplings were a median of 22% from 9 measured ones. That missed our marks, but beat predicting no change between like cases. A 4×4 k-mesh moved r²SCAN's formation energies of seven defects by up to 0.03 eV (about 1%) in a stack on Si that is 12 Å wide, and a Si vacancy's by 0.18 eV (about 5%) in one of 11 Å. The search for forms had one round unless the method says two, and it can miss a lower one, above all in a glass. After one round, a harder search put some charge over 0.1 eV lower in r²SCAN in 18 of 70 random defects, by 0.55 eV on average (19% of those formation energies) and up to 1.3. After two, a third round did so in 8 of 50 others, by 0.47 eV on average (23% of those formation energies) and up to 1.0. A state with fewer than two unpaired electrons had our DFT code's light search for lower electronic states, and its standard one lowered none of 180 such states. In 139 defects, VASP's r²SCAN levels on the same structures differed by 0.02 eV on average (0.8% of the first layer's HSE06 gap).", "notes": ["In HSE06 the search found a lower electronic state for charge +3, whose energy is given without a relaxation of its own.", "In r²SCAN the search found a lower electronic state for charge +3, whose energy is given without a relaxation of its own.", "In HSE06 these atoms have left their sites in the clean stack, by up to 2.1 Å: in charge +5 and +4, N274, Ga4, Zn34 and Al144; in charge +3 and +2, Al144. The energies and levels of such a charge include that rearrangement.", "In HSE06's charge +5 and +4 the stack has rebonded well beyond the defect, and an atom over 5 Å away has moved by over 1 Å. Its energy and levels include that rearrangement.", "A cell of twice the area moves HSE06's energy of charge +1 by -0.16 eV, so the values aren't converged to better than that.", "In HSE06's charge +5 and +4 the atoms that have moved or rebonded reach nearly or right across the cell, so that form may need its own periodic images. ", "The defect may have further levels in its own layer's wider gap, since a charge whose orbital lies in the bands of amorphous InGaZn₄O₇ can't be kept on it here.", "A level within about 1 eV of an edge of amorphous Al₂O₃ may be that of a carrier which the glass traps by itself, beside the defect.", "In HSE06 the valence band of amorphous Al₂O₃ reaches into the gap of amorphous InGaZn₄O₇, to 0.15 eV, so a level or a Fermi level under that lies in that band.", "At a level outside the gap of amorphous InGaZn₄O₇, one of the two charges would in time give its carrier to those bands. It stays at the defect here, since this thin cell's gap is wider or its own atoms hold it.", "In TASK charge +3 has another spin than in HSE06.", "In the cell of twice the area, the stack rearranged far from the defect in charge +3 and +2, so that gives no check."], "conventions": "Edges, levels and orbitals count from each functional's own valence edge of amorphous InGaZn₄O₇, where that layer comes nearest to the defect. A formation energy has the Fermi level there, and exchanges atoms with N₂ molecules and O₂ molecules. Atoms keep their numbers in the clean stack. The near atoms' places count from the defect's centre, with z across the layers. Each is at its periodic image nearest that, so a bond may cross the cell's edge. An IAO charge is an atom's charge in our DFT code's intrinsic atomic orbitals. A distortion includes any shift of whole layers against each other, which so small a cell can exaggerate.", "the_site_in_the_clean_stack_in_HSE06": {"atoms": [{"atom": "O255", "bonds_angstrom": ["Al 1.802", "Al 1.928", "Zn 1.977", "Zn 2.094"], "bond_angles_degrees": [86.9, 88.8, 96.2, 99.0, 121.9, 148.7], "iao_charge": -1.07}]}, "band_edges_eV": {"HSE06": {"amorphous InGaZn₄O₇": {"valence": 0.0, "conduction": 2.47}, "amorphous Al₂O₃": {"valence": 0.15, "conduction": 5.58}}, "HISS": {"amorphous InGaZn₄O₇": {"valence": 0.0, "conduction": 3.4}, "amorphous Al₂O₃": {"valence": 0.06, "conduction": 6.57}}, "TASK": {"amorphous InGaZn₄O₇": {"valence": 0.0, "conduction": 2.25}, "amorphous Al₂O₃": {"valence": 0.01, "conduction": 6.13}}, "r²SCAN": {"amorphous InGaZn₄O₇": {"valence": 0.0, "conduction": 1.32}, "amorphous Al₂O₃": {"valence": 0.1, "conduction": 4.47}}}, "lowest held charges as the Fermi level rises through the gap of amorphous InGaZn₄O₇": {"HSE06": ["+5", "+2", "+1", "−1"], "HISS": ["+5", "+2", "−1"], "TASK": ["+2", "+1", "−1"], "r²SCAN": ["+2", "+1", "−1"]}, "charge_transition_levels": [{"charges": "+5/+4", "eV": {"HSE06": 1.34, "HISS": 1.66, "TASK": 0.75, "r²SCAN": 0.46}, "against amorphous InGaZn₄O₇": {"in the gap": ["HSE06", "HISS", "TASK", "r²SCAN"]}, "in_HSE06": {"both_charges_can_be_the_lowest": false, "note": "The two charges differ in their bonds, so the distortion and any relaxation energy include that rebonding, which may have a barrier.", "from the edges of amorphous InGaZn₄O₇, eV": {"over_valence": 1.34, "under_conduction": 1.14}, "from the edges of amorphous Al₂O₃, eV": {"over_valence": 1.19, "under_conduction": 4.25}, "at the fixed atoms of charge +4": {"vertical_level_eV": -0.38, "relaxation_energy_eV": 1.71}}}, {"charges": "+5/+2", "eV": {"HSE06": 0.65, "HISS": 1.11, "TASK": -0.37, "r²SCAN": -0.3}, "against amorphous InGaZn₄O₇": {"in the gap": ["HSE06", "HISS"], "under the valence edge": ["TASK", "r²SCAN"]}, "in_HSE06": {"both_charges_can_be_the_lowest": true, "note": "The two charges differ in their bonds, so the distortion and any relaxation energy include that rebonding, which may have a barrier.", "from the edges of amorphous InGaZn₄O₇, eV": {"over_valence": 0.65, "under_conduction": 1.83}, "from the edges of amorphous Al₂O₃, eV": {"over_valence": 0.5, "under_conduction": 4.94}}}, {"charges": "+4/+3", "eV": {"HSE06": 0.0, "HISS": 0.64, "TASK": -1.67, "r²SCAN": -1.04}, "against amorphous InGaZn₄O₇": {"in the gap": ["HSE06", "HISS"], "under the valence edge": ["TASK", "r²SCAN"]}, "in_HSE06": {"both_charges_can_be_the_lowest": false, "note": "The two charges differ in their bonds, so the distortion and any relaxation energy include that rebonding, which may have a barrier.", "from the edges of amorphous InGaZn₄O₇, eV": {"over_valence": 0.0, "under_conduction": 2.48}, "from the edges of amorphous Al₂O₃, eV": {"over_valence": -0.15, "under_conduction": 5.59}}}, {"charges": "+3/+2", "eV": {"HSE06": 0.61, "HISS": 1.03, "TASK": -0.18, "r²SCAN": -0.32}, "against amorphous InGaZn₄O₇": {"in the gap": ["HSE06", "HISS"], "under the valence edge": ["TASK", "r²SCAN"]}, "in_HSE06": {"both_charges_can_be_the_lowest": false, "from the edges of amorphous InGaZn₄O₇, eV": {"over_valence": 0.61, "under_conduction": 1.86}, "from the edges of amorphous Al₂O₃, eV": {"over_valence": 0.46, "under_conduction": 4.98}, "at the fixed atoms of charge +3": {"vertical_level_eV": 2.19, "relaxation_energy_eV": 1.58}}}, {"charges": "+2/+1", "eV": {"HSE06": 1.52, "HISS": 2.11, "TASK": 0.55, "r²SCAN": 0.59}, "against amorphous InGaZn₄O₇": {"in the gap": ["HSE06", "HISS", "TASK", "r²SCAN"]}, "in_HSE06": {"both_charges_can_be_the_lowest": true, "note": "The two charges differ in their bonds, so the distortion and any relaxation energy include that rebonding, which may have a barrier.", "from the edges of amorphous InGaZn₄O₇, eV": {"over_valence": 1.52, "under_conduction": 0.96}, "from the edges of amorphous Al₂O₃, eV": {"over_valence": 1.37, "under_conduction": 4.07}, "at the fixed atoms of charge +1": {"vertical_level_eV": -0.36, "relaxation_energy_eV": 1.88}}}, {"charges": "+1/0", "eV": {"HSE06": 1.82, "HISS": 2.1, "TASK": 0.83, "r²SCAN": 0.75}, "against amorphous InGaZn₄O₇": {"in the gap": ["HSE06", "HISS", "TASK", "r²SCAN"]}, "in_HSE06": {"both_charges_can_be_the_lowest": false, "mass_weighted_distortion_angstrom_root_u": 14.5, "note": "The two charges differ in their bonds, so the distortion and any relaxation energy include that rebonding, which may have a barrier.", "from the edges of amorphous InGaZn₄O₇, eV": {"over_valence": 1.82, "under_conduction": 0.65}, "from the edges of amorphous Al₂O₃, eV": {"over_valence": 1.68, "under_conduction": 3.76}, "eV in a cell of twice the area": 2.0}}, {"charges": "+1/−1", "eV": {"HSE06": 1.64, "HISS": 2.1, "TASK": 0.68, "r²SCAN": 0.71}, "against amorphous InGaZn₄O₇": {"in the gap": ["HSE06", "HISS", "TASK", "r²SCAN"]}, "in_HSE06": {"both_charges_can_be_the_lowest": true, "mass_weighted_distortion_angstrom_root_u": 17.7, "note": "The two charges differ in their bonds, so the distortion and any relaxation energy include that rebonding, which may have a barrier.", "from the edges of amorphous InGaZn₄O₇, eV": {"over_valence": 1.64, "under_conduction": 0.83}, "from the edges of amorphous Al₂O₃, eV": {"over_valence": 1.49, "under_conduction": 3.94}, "eV in a cell of twice the area": 1.7}}, {"charges": "0/−1", "eV": {"HSE06": 1.46, "HISS": 2.1, "TASK": 0.53, "r²SCAN": 0.67}, "against amorphous InGaZn₄O₇": {"in the gap": ["HSE06", "HISS", "TASK", "r²SCAN"]}, "in_HSE06": {"both_charges_can_be_the_lowest": false, "mass_weighted_distortion_angstrom_root_u": 6.2, "note": "The two charges differ in their bonds, so the distortion and any relaxation energy include that rebonding, which may have a barrier.", "from the edges of amorphous InGaZn₄O₇, eV": {"over_valence": 1.46, "under_conduction": 1.01}, "from the edges of amorphous Al₂O₃, eV": {"over_valence": 1.31, "under_conduction": 4.13}, "at the fixed atoms of charge 0": {"vertical_level_eV": 2.97, "relaxation_energy_eV": 1.51}, "at the fixed atoms of charge −1": {"vertical_level_eV": 0.22, "relaxation_energy_eV": 1.24}, "eV in a cell of twice the area": 1.4}}], "U = E(q+1) + E(q−1) − 2E(q), in eV, by q": {"+4": {"HSE06": -1.34, "HISS": -1.03, "TASK": -2.42, "r²SCAN": -1.5}, "+3": {"HSE06": 0.61, "HISS": 0.39, "TASK": 1.49, "r²SCAN": 0.72}, "+2": {"HSE06": 0.91, "HISS": 1.08, "TASK": 0.73, "r²SCAN": 0.9}, "+1": {"HSE06": 0.31, "HISS": -0.01, "TASK": 0.28, "r²SCAN": 0.17}, "0": {"HSE06": -0.36, "HISS": -0.01, "TASK": -0.3, "r²SCAN": -0.09}}, "charge_states": [{"charge": "+5", "formation_energy_eV": {"HSE06": -0.2, "HISS": -2.42, "r²SCAN": 4.6}, "in_HSE06": {"net_spin_moment_mu_B": 0, "atoms": [{"atom": "N274", "bonds_angstrom": {"O228": 1.205, "O215": 1.287, "Zn34": 2.303}, "bond_angles_degrees": [97.4, 115.6, 143.7], "iao_charge": 0.27}, {"atom": "Ga4", "bonds_angstrom": {"O248": 1.833, "O77": 1.843, "O114": 1.86, "O81": 1.886}, "bond_angles_degrees": [100.0, 105.5, 106.4, 109.6, 114.1, 119.6], "iao_charge": 1.15, "iao_charge_in_the_clean_stack": 1.13}, {"atom": "O115", "bonds_angstrom": {"Al188": 1.704, "Al181": 1.776, "Al162": 2.002}, "bond_angles_degrees": [94.1, 107.8, 123.1], "iao_charge": -0.91, "iao_charge_in_the_clean_stack": -0.84}, {"atom": "O215", "bonds_angstrom": {"N274": 1.287, "Al168": 1.899, "Zn52": 2.228}, "bond_angles_degrees": [97.1, 114.0, 121.6], "iao_charge": -0.45, "iao_charge_in_the_clean_stack": -1.01}, {"atom": "Ga9", "bonds_angstrom": {"O258": 1.785, "O247": 1.789, "O77": 1.884, "O237": 1.894}, "bond_angles_degrees": [97.9, 102.7, 109.2, 109.6, 118.1, 120.2], "iao_charge": 1.09, "iao_charge_in_the_clean_stack": 1.06}, {"atom": "O104", "bonds_angstrom": {"Al186": 1.773, "Zn38": 1.88, "Zn24": 1.981}, "bond_angles_degrees": [95.7, 120.5, 135.2], "iao_charge": -1.14, "iao_charge_in_the_clean_stack": -1.06}, {"atom": "In15", "bonds_angstrom": {"O202": 2.058, "O197": 2.069, "O237": 2.078, "O121": 2.09}, "bond_angles_degrees": [81.9, 91.9, 112.9, 114.6, 117.0, 126.8], "iao_charge": 1.2, "iao_charge_in_the_clean_stack": 1.19}, {"atom": "O143", "bonds_angstrom": {"Ga5": 1.835, "Zn34": 1.908, "Zn53": 2.02}, "bond_angles_degrees": [96.0, 109.2, 111.7], "iao_charge": -1.08, "iao_charge_in_the_clean_stack": -1.0}], "new_bonds_angstrom": {"Ga4–O81": 1.89, "Ga4–O114": 1.86, "Ga10–O138": 2.24, "Zn31–O249": 2.0, "Zn34–O78": 1.95, "Zn34–O143": 1.91, "Zn34–N274": 2.3, "Zn53–O91": 2.13, "O87–Al192": 1.81, "O101–Al186": 1.89, "O115–Al162": 2.0, "Al144–O220": 1.75, "Al148–O246": 1.85, "Al166–O211": 2.16, "Al176–O236": 2.06, "Al179–O230": 1.81, "O215–N274": 1.29, "O228–N274": 1.2}, "broken_bonds_angstrom": {"Ga4–O115": 3.62, "Ga4–O215": 3.77, "Ga9–O104": 3.66, "In15–O143": 2.7, "Zn24–O237": 2.83, "Zn31–O78": 3.04, "Zn34–O215": 3.43, "Zn34–O222": 4.44, "Zn34–O248": 3.42, "Zn38–O269": 2.71, "Zn45–O118": 2.85, "Zn53–O78": 2.92, "Zn62–O114": 2.59, "O101–Al144": 3.17, "O101–Al192": 2.94, "Al144–O228": 3.1, "Al149–O228": 3.17, "Al149–O257": 2.93, "Al158–O246": 2.83, "Al168–O228": 2.68, "Al179–O220": 2.88, "Al181–O230": 2.71}, "largest_move_of_a_host_atom_angstrom": {"within 5 Å": 2.14, "beyond": 1.04}, "localised_orbitals": [{"eV": 2.37, "spin": "both", "filling": 0.0, "share_on_the_near_atoms": 0.96, "largest_shares": {"N274": 0.47, "O228": 0.28, "O215": 0.15}}], "included_correction_for_periodic_images_eV": 2.14, "near_atoms_angstrom": {"O228": [1.0, 0.6, 0.71], "Zn34": [-0.26, -0.71, -1.33], "N274": [1.58, -0.03, -0.14], "O78": [-1.08, 1.06, -1.32], "Al146": [-1.11, 1.86, 0.34], "O203": [-0.18, -2.33, -0.31], "O101": [-1.04, 1.33, 2.09], "Zn24": [-1.88, -1.88, 0.45], "O215": [2.81, -0.31, 0.13], "O273": [-1.14, -1.38, 2.26], "O104": [-2.87, -0.17, 0.63], "O245": [0.0, 3.21, -0.06], "O143": [0.53, -1.06, -3.02], "Al144": [0.41, -1.31, 3.07], "Al186": [-2.46, 0.1, 2.33], "O222": [2.05, -1.2, 2.43], "O123": [2.11, 1.7, -2.26], "Zn53": [0.84, 0.88, -3.51], "Al168": [3.29, -0.03, 1.95], "O237": [-2.56, -1.95, -2.29], "O248": [2.32, -2.96, -1.29], "Ga5": [2.16, -1.9, -2.85], "Zn52": [3.73, 0.87, -1.52], "Zn38": [-4.46, 0.53, -0.1], "O247": [-3.27, -3.14, 0.23], "In15": [-1.24, -3.05, -3.45], "O197": [0.09, -4.21, -2.36], "Al162": [2.55, -2.84, 3.12], "Ga9": [-3.88, -3.01, -1.45], "Ga4": [4.02, -3.63, -1.18], "O115": [4.37, -2.71, 2.31], "O121": [-0.52, -2.56, -5.35], "O77": [5.35, -2.37, -1.42], "O114": [4.04, -4.69, 0.35], "Al181": [5.06, -1.82, 3.69], "O258": [-4.17, -4.48, -2.42], "O202": [-1.87, -4.9, -4.09], "Al188": [4.86, -4.28, 1.87], "O81": [4.17, -4.96, -2.51]}}, "higher_forms_without_the_electronic_search": {"r²SCAN": [{"eV_higher": 0.19, "net_spin_moment_mu_B": 0, "new_bonds_angstrom": {"Zn34–O143": 2.02, "Zn38–O77": 2.09, "O87–Al192": 1.8, "O101–Al186": 2.21, "O101–N274": 1.27, "O104–Al146": 2.05, "Al144–O220": 1.75, "Al146–N274": 2.12, "Al148–O246": 1.9, "Al176–O236": 1.98, "Al179–O230": 1.83, "O228–N274": 1.25}, "broken_bonds_angstrom": {"Ga3–O77": 2.62, "Ga9–O104": 3.36, "Zn34–O222": 2.97, "Zn38–O269": 2.99, "Zn45–O118": 2.56, "Zn56–O121": 2.82, "O101–Al144": 3.15, "O101–Al146": 2.68, "O101–Al192": 2.77, "Al144–O228": 3.01, "Al149–O257": 2.75, "Al158–O246": 2.78, "Al167–O230": 2.63, "Al168–O228": 2.76, "Al176–O256": 2.49, "Al179–O220": 3.0}}]}}, {"charge": "+4", "formation_energy_eV": {"HSE06": 1.14, "HISS": -0.75, "r²SCAN": 5.07}, "in_HSE06": {"net_spin_moment_mu_B": 1, "atoms": [{"atom": "N274", "bonds_angstrom": {"O228": 1.293, "O215": 1.369, "Zn34": 1.98}, "bond_angles_degrees": [110.2, 113.8, 135.8], "iao_charge": -0.04}, {"atom": "O228", "bonds_angstrom": {"N274": 1.293, "Al146": 2.057}, "bond_angles_degrees": [119.8], "iao_charge": -0.44, "iao_charge_in_the_clean_stack": -0.92}, {"atom": "Ga4", "bonds_angstrom": {"O248": 1.83, "O77": 1.837, "O114": 1.861, "O81": 1.893}, "bond_angles_degrees": [99.2, 105.7, 106.5, 109.7, 113.8, 120.2], "iao_charge": 1.14, "iao_charge_in_the_clean_stack": 1.13}, {"atom": "O115", "bonds_angstrom": {"Al188": 1.701, "Al181": 1.768, "Al162": 1.998}, "bond_angles_degrees": [93.7, 108.8, 123.6], "iao_charge": -0.92, "iao_charge_in_the_clean_stack": -0.84}, {"atom": "O215", "bonds_angstrom": {"N274": 1.369, "Al168": 1.824, "Zn52": 2.015}, "bond_angles_degrees": [105.9, 113.9, 125.0], "iao_charge": -0.61, "iao_charge_in_the_clean_stack": -1.01}, {"atom": "Ga9", "bonds_angstrom": {"O258": 1.785, "O247": 1.788, "O237": 1.877, "O77": 1.883}, "bond_angles_degrees": [97.6, 103.7, 109.1, 109.6, 117.9, 119.7], "iao_charge": 1.09, "iao_charge_in_the_clean_stack": 1.06}, {"atom": "O104", "bonds_angstrom": {"Al186": 1.766, "Zn38": 1.861, "Zn24": 1.951}, "bond_angles_degrees": [98.0, 120.3, 135.3], "iao_charge": -1.15, "iao_charge_in_the_clean_stack": -1.06}, {"atom": "In15", "bonds_angstrom": {"O197": 2.066, "O237": 2.068, "O202": 2.076, "O121": 2.11}, "bond_angles_degrees": [81.5, 90.2, 111.6, 112.4, 119.5, 126.1], "iao_charge": 1.21, "iao_charge_in_the_clean_stack": 1.19}], "new_bonds_angstrom": {"Ga4–O81": 1.89, "Ga4–O114": 1.86, "Ga10–O138": 2.28, "Zn31–O249": 2.0, "Zn34–O78": 2.02, "Zn34–O143": 1.93, "Zn34–N274": 1.98, "Zn53–O91": 2.14, "O87–Al192": 1.84, "O101–Al186": 1.86, "O115–Al162": 2.0, "Al144–O220": 1.76, "Al146–O228": 2.06, "Al148–O246": 1.87, "Al166–O211": 2.27, "Al176–O236": 2.08, "Al179–O230": 1.81, "O215–N274": 1.37, "O228–N274": 1.29}, "broken_bonds_angstrom": {"Ga4–O115": 3.59, "Ga4–O215": 3.96, "Ga9–O104": 3.63, "In15–O143": 2.59, "Zn24–O237": 2.79, "Zn31–O78": 2.95, "Zn34–O215": 3.11, "Zn34–O222": 4.21, "Zn34–O248": 3.25, "Zn38–O269": 2.77, "Zn45–O118": 2.74, "Zn53–O78": 2.84, "Zn62–O114": 2.55, "O101–Al144": 3.21, "O101–Al192": 2.75, "Al144–O228": 3.1, "Al149–O228": 2.94, "Al149–O257": 2.93, "Al158–O246": 2.8, "Al168–O228": 2.78, "Al179–O220": 2.84, "Al181–O230": 2.71}, "largest_move_of_a_host_atom_angstrom": {"within 5 Å": 1.9, "beyond": 1.05}, "hirshfeld_spins": {"N274": 0.55, "O228": 0.26, "O215": 0.1}, "hyperfine_couplings_MHz": [{"atom": "O228", "isotope": "O-17", "isotropic": -30.5, "principal_values": [-126.3, 16.1, 18.7]}, {"atom": "N274", "isotope": "N-14", "isotropic": 46.4, "principal_values": [6.6, 7.8, 124.7]}, {"atom": "O215", "isotope": "O-17", "isotropic": -11.5, "principal_values": [-46.4, 4.3, 7.7]}, {"atom": "Zn34", "isotope": "Zn-67", "isotropic": -18.4, "principal_values": [-19.7, -18.9, -16.4]}], "localised_orbitals": [{"eV": 0.48, "spin": "up", "filling": 1.0, "share_on_the_near_atoms": 0.96, "largest_shares": {"N274": 0.45, "O228": 0.28, "O215": 0.14}}, {"eV": 4.15, "spin": "down", "filling": 0.0, "share_on_the_near_atoms": 0.86, "largest_shares": {"N274": 0.46, "O228": 0.21, "O215": 0.08}}], "included_correction_for_periodic_images_eV": 1.34, "near_atoms_angstrom": {"N274": [1.36, 0.06, -0.03], "Zn34": [-0.03, -0.71, -1.21], "O228": [0.83, 0.86, 0.82], "O78": [-1.05, 1.03, -1.32], "Al146": [-0.94, 1.81, 0.38], "O203": [-0.25, -2.43, -0.36], "Zn24": [-1.89, -1.85, 0.39], "O215": [2.71, -0.13, 0.14], "O101": [-1.15, 1.38, 2.18], "O273": [-1.15, -1.37, 2.24], "O104": [-2.91, -0.21, 0.63], "O143": [0.53, -1.11, -3.02], "O245": [0.0, 3.27, -0.12], "Al144": [0.41, -1.29, 3.02], "O222": [2.05, -1.2, 2.41], "Al186": [-2.5, 0.1, 2.32], "O123": [2.09, 1.69, -2.29], "Zn53": [0.79, 0.86, -3.47], "Al168": [3.25, 0.0, 1.88], "Zn52": [3.6, 0.79, -1.42], "O248": [2.33, -2.95, -1.28], "O237": [-2.59, -1.99, -2.31], "Zn38": [-4.46, 0.51, -0.1], "O247": [-3.3, -3.13, 0.24], "In15": [-1.17, -3.03, -3.39], "O197": [0.18, -4.25, -2.41], "Al162": [2.55, -2.82, 3.09], "Ga9": [-3.9, -3.02, -1.43], "Ga4": [4.02, -3.62, -1.16], "O115": [4.38, -2.73, 2.3], "O121": [-0.52, -2.57, -5.35], "O77": [5.34, -2.36, -1.41], "O114": [4.06, -4.71, 0.35], "Al181": [5.05, -1.82, 3.66], "O258": [-4.21, -4.51, -2.37], "O202": [-1.87, -4.87, -4.05], "Al188": [4.88, -4.3, 1.88], "O81": [4.15, -4.95, -2.5]}}}, {"charge": "+3", "formation_energy_eV": {"HSE06": 1.14, "HISS": -0.12, "r²SCAN": 4.03}, "in_HSE06": {"net_spin_moment_mu_B": 0, "atoms": [{"atom": "N274", "bonds_angstrom": {"O228": 1.219, "Al146": 2.041, "Zn34": 2.06}, "bond_angles_degrees": [113.2, 117.8, 128.8], "iao_charge": -0.19}, {"atom": "Ga9", "bonds_angstrom": {"O258": 1.779, "O247": 1.802, "O77": 1.844, "O237": 1.903}, "bond_angles_degrees": [94.2, 102.7, 111.8, 114.5, 115.6, 118.7], "iao_charge": 1.08, "iao_charge_in_the_clean_stack": 1.06}, {"atom": "O104", "bonds_angstrom": {"Al186": 1.831, "Al146": 2.019, "Zn38": 2.02, "Zn24": 2.056}, "bond_angles_degrees": [96.9, 97.7, 100.0, 104.3, 115.4, 136.7], "iao_charge": -1.07, "iao_charge_in_the_clean_stack": -1.06}, {"atom": "Zn34", "bonds_angstrom": {"O203": 1.926, "N274": 2.06, "O143": 2.062, "O215": 2.086}, "bond_angles_degrees": [92.7, 96.3, 106.9, 113.5, 122.0, 125.4], "iao_charge": 1.51, "iao_charge_in_the_clean_stack": 1.54}, {"atom": "O222", "bonds_angstrom": {"Al144": 1.744, "Al168": 1.841, "Al162": 1.881}, "bond_angles_degrees": [89.4, 130.4, 135.0], "iao_charge": -0.89, "iao_charge_in_the_clean_stack": -0.95}, {"atom": "O101", "bonds_angstrom": {"Al186": 1.872, "Al192": 1.937, "Al149": 1.954, "Al146": 2.141}, "bond_angles_degrees": [88.0, 88.2, 94.5, 121.4, 124.3, 129.7], "iao_charge": -0.87, "iao_charge_in_the_clean_stack": -0.89}, {"atom": "Al144", "bonds_angstrom": {"O216": 1.712, "O273": 1.729, "O222": 1.744, "O220": 1.788}, "bond_angles_degrees": [92.3, 100.0, 100.8, 114.6, 119.4, 130.3], "iao_charge": 1.31, "iao_charge_in_the_clean_stack": 1.2}, {"atom": "O228", "bonds_angstrom": {"N274": 1.219, "Al149": 2.257}, "bond_angles_degrees": [125.2], "iao_charge": -0.17, "iao_charge_in_the_clean_stack": -0.92}], "new_bonds_angstrom": {"Zn34–O143": 2.06, "Zn34–N274": 2.06, "O87–Al192": 2.09, "O101–Al186": 1.87, "O104–Al146": 2.02, "Al144–O220": 1.79, "Al146–N274": 2.04, "Al162–O250": 2.15, "Al176–O236": 2.2, "Al179–O230": 1.8, "O228–N274": 1.22}, "broken_bonds_angstrom": {"Ga9–O104": 3.43, "Zn34–O222": 2.99, "O101–Al144": 3.41, "Al144–O228": 2.69, "Al168–O228": 2.34, "Al179–O220": 2.51, "Al181–O230": 2.76}, "largest_move_of_a_host_atom_angstrom": {"within 5 Å": 1.56, "beyond": 0.89}, "localised_orbitals": [{"eV": 1.7, "spin": "down", "filling": 0.0, "share_on_the_near_atoms": 0.96, "largest_shares": {"N274": 0.51, "O228": 0.3}}, {"eV": 1.78, "spin": "up", "filling": 0.0, "share_on_the_near_atoms": 0.95, "largest_shares": {"N274": 0.54, "O228": 0.28}}], "included_correction_for_periodic_images_eV": 0.71, "near_atoms_angstrom": {"N274": [0.43, 0.49, 0.45], "Zn34": [1.26, -1.17, -0.45], "Al146": [-1.28, 1.49, -0.03], "O228": [1.02, 0.83, 1.46], "O104": [-2.45, -0.12, 0.31], "Zn24": [-1.52, -1.95, 0.1], "O78": [-1.27, 1.09, -1.93], "O203": [0.23, -2.69, 0.13], "O273": [-1.14, -1.4, 2.14], "O143": [0.79, -1.33, -2.45], "O245": [-0.11, 2.93, -0.19], "O101": [-1.47, 1.46, 2.1], "Zn53": [0.53, 0.58, -3.0], "O215": [3.18, -0.69, 0.2], "O123": [1.98, 1.52, -2.09], "Al144": [0.35, -1.28, 3.01], "Al186": [-2.49, -0.1, 2.14], "O222": [1.99, -1.38, 2.44], "O237": [-2.3, -2.03, -1.93], "Al168": [3.15, -0.06, 1.88], "Al149": [0.07, 1.81, 3.26], "O216": [0.02, 0.1, 3.98], "Zn38": [-4.21, 0.7, -0.23], "O247": [-3.02, -3.16, 0.43], "Al192": [-3.11, 2.46, 1.9], "O220": [0.43, -2.89, 3.77], "Ga9": [-3.81, -2.9, -1.17], "Al162": [2.18, -3.02, 3.34], "O77": [-5.42, -2.01, -1.13], "O258": [-4.21, -4.4, -2.04]}}, "higher_forms_without_the_electronic_search": {"HSE06": [{"eV_higher": 0.1, "net_spin_moment_mu_B": 2, "new_bonds_angstrom": {"Zn34–O143": 2.06, "Zn34–N274": 2.12, "O87–Al192": 2.08, "O101–Al186": 1.87, "O104–Al146": 2.0, "Al144–O220": 1.81, "Al146–N274": 2.12, "Al162–O250": 2.15, "Al176–O236": 2.2, "Al179–O230": 1.81, "O228–N274": 1.23}, "broken_bonds_angstrom": {"Ga9–O104": 3.43, "Zn34–O222": 2.93, "O101–Al144": 3.38, "Al144–O228": 2.66, "Al168–O228": 2.39, "Al179–O220": 2.49, "Al181–O230": 2.77}}], "r²SCAN": [{"eV_higher": 0.08, "net_spin_moment_mu_B": 0, "new_bonds_angstrom": {"Zn34–O143": 2.07, "Zn34–N274": 2.03, "O87–Al192": 2.09, "O101–Al186": 1.88, "O104–Al146": 2.02, "Al144–O220": 1.79, "Al146–N274": 2.03, "Al162–O250": 2.16, "Al176–O236": 2.21, "Al179–O230": 1.81, "O228–N274": 1.25}, "broken_bonds_angstrom": {"Ga9–O104": 3.42, "Zn34–O222": 2.99, "O101–Al144": 3.4, "Al144–O228": 2.67, "Al168–O228": 2.3, "Al179–O220": 2.5, "Al181–O230": 2.75}}, {"eV_higher": 0.16, "net_spin_moment_mu_B": 0, "new_bonds_angstrom": {"Zn34–O143": 2.09, "Zn34–O228": 2.03, "Zn38–O77": 2.16, "O87–Al192": 1.88, "O101–Al186": 1.93, "O101–N274": 1.47, "Al144–O220": 1.91, "Al144–N274": 2.03, "Al146–O228": 1.82, "Al149–N274": 1.99, "Al176–O236": 2.1, "Al179–O230": 1.88, "O228–N274": 1.45}, "broken_bonds_angstrom": {"Ga3–O77": 2.47, "Ga9–O104": 2.99, "Zn34–O222": 2.88, "Zn38–O269": 3.19, "Zn56–O121": 2.53, "O101–Al144": 2.76, "O101–Al146": 2.74, "O101–Al192": 2.52, "Al144–O228": 3.01, "Al149–O228": 3.33, "Al149–O257": 2.56, "Al168–O228": 3.61, "Al179–O220": 2.7}}, {"eV_higher": 0.28, "net_spin_moment_mu_B": 0, "new_bonds_angstrom": {"Zn24–O101": 2.04, "Zn34–O143": 2.11, "Zn34–N274": 2.02, "Zn38–O77": 2.2, "O87–Al192": 1.83, "O101–N274": 1.46, "Al146–N274": 1.98, "Al176–O236": 2.28, "O228–N274": 1.5}, "broken_bonds_angstrom": {"Zn34–O222": 2.78, "Zn38–O269": 3.35, "Zn56–O121": 2.56, "O101–Al144": 2.85, "O101–Al149": 4.02, "O101–Al192": 3.72, "Al168–O228": 2.94}}, {"eV_higher": 0.31, "net_spin_moment_mu_B": 0, "new_bonds_angstrom": {"Zn34–O143": 2.06, "Zn34–O228": 2.15, "O87–Al192": 2.05, "O101–Al186": 1.88, "O104–Al146": 2.02, "Al144–O220": 1.78, "Al146–O228": 2.13, "Al149–N274": 2.13, "Al162–O250": 2.13, "Al168–N274": 2.09, "Al176–O236": 2.22, "Al179–O230": 1.81, "O228–N274": 1.25}, "broken_bonds_angstrom": {"Ga9–O104": 3.42, "Zn34–O222": 2.95, "O101–Al144": 3.44, "Al144–O228": 3.07, "Al149–O228": 2.97, "Al168–O228": 2.88, "Al179–O220": 2.51, "Al181–O230": 2.75}}, {"eV_higher": 1.25, "net_spin_moment_mu_B": 0, "new_bonds_angstrom": {"Zn34–O143": 2.11, "Zn34–N274": 1.98, "Al144–N274": 2.0, "Al146–N274": 1.95, "O228–N274": 1.44}, "broken_bonds_angstrom": {"Ga9–O104": 3.02, "Zn34–O222": 2.73, "O101–Al144": 2.65}}]}}, {"charge": "+2", "formation_energy_eV": {"HSE06": 1.75, "HISS": 0.91, "r²SCAN": 3.71}, "in_HSE06": {"net_spin_moment_mu_B": 1, "atoms": [{"atom": "N274", "bonds_angstrom": {"O228": 1.361, "Al146": 1.961, "Zn34": 1.969}, "bond_angles_degrees": [112.7, 117.5, 129.5], "iao_charge": -0.47}, {"atom": "Ga9", "bonds_angstrom": {"O258": 1.78, "O247": 1.796, "O77": 1.847, "O237": 1.902}, "bond_angles_degrees": [94.8, 102.3, 110.8, 114.5, 116.0, 119.0], "iao_charge": 1.08, "iao_charge_in_the_clean_stack": 1.06}, {"atom": "O104", "bonds_angstrom": {"Al186": 1.823, "Zn38": 1.984, "Zn24": 2.044, "Al146": 2.086}, "bond_angles_degrees": [96.2, 98.3, 99.5, 104.9, 111.7, 139.2], "iao_charge": -1.08, "iao_charge_in_the_clean_stack": -1.06}, {"atom": "Zn34", "bonds_angstrom": {"O203": 1.938, "N274": 1.969, "O143": 2.102, "O215": 2.127}, "bond_angles_degrees": [94.2, 94.3, 108.9, 116.6, 118.6, 125.6], "iao_charge": 1.49, "iao_charge_in_the_clean_stack": 1.54}, {"atom": "O222", "bonds_angstrom": {"Al144": 1.736, "Al162": 1.828, "Al168": 1.85}, "bond_angles_degrees": [93.0, 116.1, 142.7], "iao_charge": -0.9, "iao_charge_in_the_clean_stack": -0.95}, {"atom": "O101", "bonds_angstrom": {"Al186": 1.864, "Al192": 1.903, "Al149": 1.953, "Al146": 2.153}, "bond_angles_degrees": [88.9, 89.3, 94.7, 115.4, 124.2, 133.9], "iao_charge": -0.87, "iao_charge_in_the_clean_stack": -0.89}, {"atom": "Al144", "bonds_angstrom": {"O216": 1.717, "O273": 1.725, "O222": 1.736, "O220": 1.893}, "bond_angles_degrees": [89.0, 94.2, 100.8, 107.4, 121.6, 134.4], "iao_charge": 1.31, "iao_charge_in_the_clean_stack": 1.2}, {"atom": "O228", "bonds_angstrom": {"N274": 1.361, "Al149": 2.03, "Al168": 2.183}, "bond_angles_degrees": [114.6, 120.6, 124.8], "iao_charge": -0.41, "iao_charge_in_the_clean_stack": -0.92}], "new_bonds_angstrom": {"Zn34–O143": 2.1, "Zn34–N274": 1.97, "O87–Al192": 2.09, "O101–Al186": 1.86, "O104–Al146": 2.09, "Al144–O220": 1.89, "Al146–N274": 1.96, "Al162–O250": 2.13, "Al176–O236": 2.21, "Al179–O230": 1.83, "O228–N274": 1.36}, "broken_bonds_angstrom": {"Ga9–O104": 3.37, "Zn34–O222": 2.93, "O101–Al144": 3.31, "Al144–O228": 2.3, "Al179–O220": 2.34, "Al181–O230": 2.88}, "largest_move_of_a_host_atom_angstrom": {"within 5 Å": 1.41, "beyond": 0.51}, "hirshfeld_spins": {"N274": 0.66, "O228": 0.2}, "hyperfine_couplings_MHz": [{"atom": "N274", "isotope": "N-14", "isotropic": 37.3, "principal_values": [-3.3, -1.0, 116.1]}, {"atom": "O228", "isotope": "O-17", "isotropic": -25.5, "principal_values": [-98.6, 9.4, 12.7]}, {"atom": "Zn34", "isotope": "Zn-67", "isotropic": -33.5, "principal_values": [-36.2, -33.3, -31.1]}, {"atom": "Al146", "isotope": "Al-27", "isotropic": -31.0, "principal_values": [-31.8, -31.1, -30.0]}], "localised_orbitals": [{"eV": -0.4, "spin": "down", "filling": 1.0, "share_on_the_near_atoms": 0.56, "largest_shares": {"N274": 0.24, "O228": 0.11, "Zn34": 0.06}}, {"eV": -0.4, "spin": "up", "filling": 1.0, "share_on_the_near_atoms": 0.53, "largest_shares": {"N274": 0.27, "O228": 0.14, "O245": 0.05}}, {"eV": 3.38, "spin": "down", "filling": 0.0, "share_on_the_near_atoms": 0.76, "largest_shares": {"N274": 0.47, "O228": 0.14}}], "included_correction_for_periodic_images_eV": 0.3, "near_atoms_angstrom": {"N274": [0.39, 0.44, 0.5], "Zn34": [1.2, -1.12, -0.41], "Al146": [-1.2, 1.48, 0.01], "O228": [0.99, 0.72, 1.69], "Zn24": [-1.51, -1.92, 0.12], "O104": [-2.48, -0.14, 0.31], "O78": [-1.25, 1.1, -1.94], "O203": [0.23, -2.71, 0.1], "O273": [-1.14, -1.39, 2.13], "O143": [0.79, -1.33, -2.46], "O245": [-0.11, 2.98, -0.2], "O101": [-1.5, 1.45, 2.14], "Zn53": [0.53, 0.59, -2.97], "Al144": [0.41, -1.16, 2.86], "O215": [3.18, -0.64, 0.19], "Al186": [-2.51, -0.12, 2.13], "O123": [2.0, 1.54, -2.13], "O222": [2.04, -1.48, 2.38], "Al168": [3.04, -0.01, 1.87], "O237": [-2.3, -2.02, -1.94], "Al149": [0.1, 1.71, 3.22], "O216": [0.03, 0.04, 4.03], "Zn38": [-4.19, 0.71, -0.23], "O247": [-3.02, -3.13, 0.44], "Al192": [-3.11, 2.44, 1.91], "O220": [0.38, -2.84, 3.75], "Ga9": [-3.81, -2.87, -1.15], "Al162": [2.12, -3.04, 3.34], "O77": [-5.42, -1.98, -1.12], "O258": [-4.22, -4.37, -2.03]}}, "higher_forms_without_the_electronic_search": {"r²SCAN": [{"eV_higher": 0.93, "net_spin_moment_mu_B": 1, "new_bonds_angstrom": {"Zn24–O101": 1.97, "Zn34–O143": 2.14, "Zn34–N274": 2.07, "Zn38–O77": 2.23, "O87–Al192": 1.81, "O101–N274": 1.36, "Al144–N274": 2.07, "Al146–N274": 1.88}, "broken_bonds_angstrom": {"Zn24–O237": 2.79, "Zn34–O222": 2.58, "Zn38–O269": 3.31, "O101–Al144": 2.98, "O101–Al146": 2.29, "O101–Al149": 4.94, "O101–Al192": 4.19}}]}}, {"charge": "+1", "formation_energy_eV": {"HSE06": 3.27, "HISS": 3.03, "r²SCAN": 4.29}, "in_HSE06": {"net_spin_moment_mu_B": 0, "atoms": [{"atom": "N274", "bonds_angstrom": {"O228": 1.537, "Al144": 1.884, "Al146": 1.925, "Zn34": 1.942}, "bond_angles_degrees": [68.0, 96.9, 111.1, 115.2, 119.9, 129.0], "iao_charge": -0.82}, {"atom": "Ga9", "bonds_angstrom": {"O258": 1.779, "O247": 1.788, "O77": 1.848, "O237": 1.898}, "bond_angles_degrees": [95.6, 101.8, 110.6, 113.5, 117.1, 118.7], "iao_charge": 1.08, "iao_charge_in_the_clean_stack": 1.06}, {"atom": "O104", "bonds_angstrom": {"Al186": 1.833, "Zn38": 1.966, "Zn24": 2.042, "Al146": 2.115}, "bond_angles_degrees": [94.9, 97.6, 99.8, 104.5, 110.4, 141.4], "iao_charge": -1.08, "iao_charge_in_the_clean_stack": -1.06}, {"atom": "Zn34", "bonds_angstrom": {"N274": 1.942, "O203": 1.965, "O143": 2.121, "O215": 2.162}, "bond_angles_degrees": [91.5, 96.3, 104.4, 119.5, 120.5, 126.1], "iao_charge": 1.49, "iao_charge_in_the_clean_stack": 1.54}, {"atom": "O222", "bonds_angstrom": {"Al144": 1.761, "Al162": 1.77, "Al168": 1.886}, "bond_angles_degrees": [100.4, 112.1, 140.9], "iao_charge": -0.9, "iao_charge_in_the_clean_stack": -0.95}, {"atom": "O101", "bonds_angstrom": {"Al192": 1.885, "Al186": 1.918, "Al146": 2.085, "Al149": 2.102}, "bond_angles_degrees": [88.9, 91.7, 95.9, 110.8, 129.1, 130.6], "iao_charge": -0.87, "iao_charge_in_the_clean_stack": -0.89}, {"atom": "Al144", "bonds_angstrom": {"O273": 1.724, "O216": 1.76, "O222": 1.761, "N274": 1.884, "O228": 1.936}, "iao_charge": 1.24, "iao_charge_in_the_clean_stack": 1.2}, {"atom": "Al181", "bonds_angstrom": {"O252": 1.778, "O73": 1.792, "O244": 1.796, "O115": 1.832}, "bond_angles_degrees": [89.0, 94.5, 106.4, 115.6, 122.7, 125.5], "iao_charge": 1.37, "iao_charge_in_the_clean_stack": 1.31}], "new_bonds_angstrom": {"Zn34–O143": 2.12, "Zn34–N274": 1.94, "O87–Al192": 2.06, "O101–Al186": 1.92, "O104–Al146": 2.12, "Al144–N274": 1.88, "Al146–N274": 1.92, "Al179–O230": 2.01, "O228–N274": 1.54}, "broken_bonds_angstrom": {"Ga9–O104": 3.32, "Zn34–O222": 2.77, "O101–Al144": 2.71, "Al181–O230": 3.08}, "largest_move_of_a_host_atom_angstrom": {"within 5 Å": 1.16, "beyond": 0.42}, "localised_orbitals": [{"eV": -0.42, "spin": "both", "filling": 1.0, "share_on_the_near_atoms": 0.51, "largest_shares": {"N274": 0.2, "O228": 0.06, "O203": 0.05, "Zn34": 0.05}}, {"eV": 0.18, "spin": "both", "filling": 1.0, "share_on_the_near_atoms": 0.88, "largest_shares": {"N274": 0.49, "O228": 0.18}}], "included_correction_for_periodic_images_eV": 0.05, "near_atoms_angstrom": {"N274": [0.33, 0.33, 0.58], "Zn34": [1.21, -1.07, -0.44], "Al146": [-1.16, 1.43, 0.07], "O228": [1.21, 1.03, 1.62], "Al144": [0.31, -0.57, 2.23], "Zn24": [-1.51, -1.96, 0.13], "O104": [-2.51, -0.19, 0.29], "O78": [-1.25, 1.09, -1.96], "O203": [0.23, -2.71, 0.03], "O273": [-1.16, -1.46, 2.09], "O143": [0.79, -1.34, -2.5], "O101": [-1.53, 1.41, 2.12], "O245": [-0.12, 2.97, -0.18], "Zn53": [0.51, 0.59, -2.95], "O222": [1.88, -1.38, 2.24], "O215": [3.23, -0.58, 0.18], "O123": [2.0, 1.54, -2.15], "Al186": [-2.56, -0.21, 2.12], "Al168": [3.02, 0.07, 1.86], "O237": [-2.3, -2.04, -1.96], "Al149": [0.21, 1.88, 3.2], "O216": [0.06, 0.13, 3.83], "Zn38": [-4.18, 0.7, -0.24], "Al192": [-3.13, 2.38, 1.9], "O247": [-3.02, -3.17, 0.41], "Al162": [1.84, -2.9, 3.15], "Ga9": [-3.81, -2.87, -1.16], "O252": [4.46, -0.48, 2.86], "O115": [4.8, -2.69, 1.67], "O73": [3.17, -2.3, 4.24], "O77": [-5.42, -1.96, -1.14], "Al181": [4.76, -2.14, 3.42], "O258": [-4.24, -4.36, -2.04], "O244": [-5.0, -2.63, 4.62]}}, "change of HSE06's formation energy in a cell of twice the area, eV": -0.16, "higher_forms_without_the_electronic_search": {"HSE06": [{"eV_higher": 0.1, "net_spin_moment_mu_B": 0, "new_bonds_angstrom": {"Zn34–O143": 2.13, "Zn34–N274": 1.93, "Al144–N274": 1.88, "Al146–N274": 1.9, "O228–N274": 1.54}, "broken_bonds_angstrom": {"Ga9–O104": 2.94, "Zn34–O222": 2.73, "O101–Al144": 2.61}}], "r²SCAN": [{"eV_higher": 0.07, "net_spin_moment_mu_B": 0, "new_bonds_angstrom": {"Zn34–O143": 2.13, "Zn34–N274": 1.92, "Al144–N274": 1.89, "Al146–N274": 1.9, "O228–N274": 1.58}, "broken_bonds_angstrom": {"Ga9–O104": 2.95, "Zn34–O222": 2.74, "O101–Al144": 2.63}}, {"eV_higher": 0.88, "net_spin_moment_mu_B": 0, "new_bonds_angstrom": {"Zn24–O104": 2.0, "Zn34–O123": 2.09, "Zn34–O143": 1.98, "Zn34–N274": 1.9, "O87–Al192": 2.05, "O101–Al186": 1.89, "O104–Al146": 2.11, "Al144–O203": 1.79, "Al144–N274": 1.85, "Al146–N274": 1.95, "Al179–O230": 1.97, "O228–N274": 1.52}, "broken_bonds_angstrom": {"Ga9–O104": 3.42, "In15–O143": 2.53, "Zn34–O203": 2.83, "Zn34–O222": 3.44, "O101–Al144": 3.43, "Al144–O216": 2.83, "Al144–O228": 2.45, "Al149–O257": 2.95, "Al181–O230": 3.19}}, {"eV_higher": 1.01, "net_spin_moment_mu_B": 0, "new_bonds_angstrom": {"Zn24–O101": 1.91, "Zn34–O143": 2.19, "Zn34–N274": 1.95, "O87–Al192": 1.81, "O101–N274": 1.55, "Al144–N274": 1.9, "Al146–N274": 1.83}, "broken_bonds_angstrom": {"Zn24–O237": 2.64, "Zn34–O222": 2.63, "Zn38–O269": 3.25, "O101–Al144": 2.96, "O101–Al149": 4.87, "O101–Al192": 3.99}}, {"eV_higher": 1.28, "net_spin_moment_mu_B": 0, "new_bonds_angstrom": {"Zn24–N274": 2.16, "Zn34–N274": 1.98, "Zn53–N274": 2.13, "Al144–N274": 2.05, "Al146–N274": 1.93}, "broken_bonds_angstrom": {"Ga9–O104": 2.75, "Zn53–O119": 3.2}}]}}, {"charge": "0", "formation_energy_eV": {"HSE06": 5.09, "HISS": 5.13, "r²SCAN": 5.05}, "in_HSE06": {"net_spin_moment_mu_B": 1, "atoms": [{"atom": "N274", "bonds_angstrom": {"Al146": 1.92, "Zn34": 1.977, "Al144": 2.061, "Zn53": 2.131}, "bond_angles_degrees": [84.2, 87.9, 91.0, 94.6, 165.6, 170.4], "iao_charge": -1.06}, {"atom": "Ga9", "bonds_angstrom": {"O247": 1.784, "O258": 1.798, "O77": 1.848, "O237": 1.908}, "bond_angles_degrees": [95.8, 98.6, 108.1, 109.6, 120.5, 123.9], "iao_charge": 1.07, "iao_charge_in_the_clean_stack": 1.06}, {"atom": "O104", "bonds_angstrom": {"Al186": 1.73, "Zn38": 1.867, "Zn24": 2.074}, "bond_angles_degrees": [95.7, 112.8, 151.1], "iao_charge": -1.11, "iao_charge_in_the_clean_stack": -1.06}, {"atom": "Zn53", "bonds_angstrom": {"O123": 1.928, "O143": 1.936, "O78": 2.047, "N274": 2.131}, "bond_angles_degrees": [81.3, 100.9, 106.4, 117.7, 118.3, 120.2], "iao_charge": 1.5, "iao_charge_in_the_clean_stack": 1.5}, {"atom": "O119", "bonds_angstrom": {"Ga2": 1.776, "Zn51": 1.88, "Zn57": 1.939}, "bond_angles_degrees": [99.5, 106.8, 112.5], "iao_charge": -1.12, "iao_charge_in_the_clean_stack": -1.14}], "new_bonds_angstrom": {"Zn34–N274": 1.98, "Zn53–N274": 2.13, "Al144–N274": 2.06, "Al146–N274": 1.92}, "broken_bonds_angstrom": {"Ga9–O104": 2.78, "Zn53–O119": 3.18}, "largest_move_of_a_host_atom_angstrom": {"within 5 Å": 0.86, "beyond": 0.2}, "hirshfeld_spins": {"N274": 0.69}, "hyperfine_couplings_MHz": [{"atom": "N274", "isotope": "N-14", "isotropic": 26.0, "principal_values": [-11.2, -10.5, 99.8]}, {"atom": "O228", "isotope": "O-17", "isotropic": -30.9, "principal_values": [-60.0, -16.4, -16.3]}, {"atom": "Al146", "isotope": "Al-27", "isotropic": -24.2, "principal_values": [-26.1, -25.3, -21.3]}, {"atom": "O104", "isotope": "O-17", "isotropic": -11.7, "principal_values": [-20.3, -7.6, -7.4]}], "localised_orbitals": [{"eV": 2.6, "spin": "down", "filling": 0.0, "share_on_the_near_atoms": 0.91, "largest_shares": {"N274": 0.59}}], "included_correction_for_periodic_images_eV": -0.01, "near_atoms_angstrom": {"N274": [0.0, 0.0, 0.0], "Al146": [-1.08, 1.59, -0.04], "Zn34": [1.37, -1.42, 0.1], "Al144": [0.01, -0.14, 2.06], "Zn53": [0.47, 0.36, -2.05], "Zn24": [-1.53, -1.88, 0.05], "O228": [1.35, 1.12, 1.88], "O101": [-1.21, 1.42, 1.88], "O78": [-1.4, 1.2, -2.01], "O273": [-1.4, -1.31, 2.15], "O203": [0.07, -2.91, 0.14], "O222": [1.63, -1.33, 2.11], "O245": [-0.03, 3.02, -0.23], "O143": [0.65, -1.45, -2.71], "O104": [-3.09, -0.54, 0.33], "O123": [1.98, 1.56, -2.05], "O215": [3.26, -0.53, 0.28], "O237": [-2.32, -1.98, -2.0], "Al186": [-3.1, -0.64, 2.05], "Zn38": [-4.29, 0.74, -0.33], "O247": [-2.97, -3.24, 0.35], "Ga9": [-3.82, -2.78, -1.15], "O119": [0.04, 0.57, -5.2], "Ga2": [-1.06, -0.75, -5.64], "O77": [-5.47, -1.95, -1.18], "Zn57": [-0.71, 2.19, -5.94], "O258": [-4.27, -4.29, -2.02], "Zn51": [1.66, 0.51, -6.15]}}, "change of HSE06's formation energy in a cell of twice the area, eV": 0.01, "higher_forms_without_the_electronic_search": {"r²SCAN": [{"eV_higher": 0.1, "net_spin_moment_mu_B": 1, "new_bonds_angstrom": {"Zn24–N274": 2.2, "Zn34–N274": 1.92, "Al144–N274": 1.99, "Al146–N274": 1.87}}]}}, {"charge": "−1", "formation_energy_eV": {"HSE06": 6.55, "HISS": 7.22, "r²SCAN": 5.71}, "in_HSE06": {"net_spin_moment_mu_B": 0, "atoms": [{"atom": "N274", "bonds_angstrom": {"Al146": 1.865, "Zn34": 1.987, "Al144": 2.013, "Zn24": 2.027, "Zn53": 2.069}, "iao_charge": -1.48}, {"atom": "Zn53", "bonds_angstrom": {"O143": 1.951, "O123": 1.959, "N274": 2.069, "O78": 2.074}, "bond_angles_degrees": [83.9, 103.0, 113.2, 115.1, 116.6, 119.7], "iao_charge": 1.49, "iao_charge_in_the_clean_stack": 1.5}, {"atom": "O119", "bonds_angstrom": {"Ga2": 1.775, "Zn51": 1.876, "Zn57": 1.921}, "bond_angles_degrees": [100.8, 107.4, 112.3], "iao_charge": -1.12, "iao_charge_in_the_clean_stack": -1.14}], "new_bonds_angstrom": {"Zn24–N274": 2.03, "Zn34–N274": 1.99, "Zn53–N274": 2.07, "Al144–N274": 2.01, "Al146–N274": 1.86}, "broken_bonds_angstrom": {"Zn53–O119": 3.3}, "largest_move_of_a_host_atom_angstrom": {"within 5 Å": 0.96, "beyond": 0.26}, "localised_orbitals": [{"eV": 0.22, "spin": "both", "filling": 1.0, "share_on_the_near_atoms": 0.8, "largest_shares": {"N274": 0.36, "Zn53": 0.08, "O143": 0.07, "O101": 0.07}}, {"eV": 0.7, "spin": "both", "filling": 1.0, "share_on_the_near_atoms": 0.91, "largest_shares": {"N274": 0.44, "Zn24": 0.13, "O228": 0.07, "O203": 0.07}}], "included_correction_for_periodic_images_eV": 0.1, "near_atoms_angstrom": {"N274": [-0.21, -0.13, -0.03], "Al146": [-1.03, 1.55, -0.05], "Zn34": [1.33, -1.37, 0.11], "Al144": [-0.03, -0.08, 1.97], "Zn53": [0.43, 0.32, -1.95], "Zn24": [-1.35, -1.8, -0.03], "O228": [1.39, 1.15, 1.92], "O101": [-1.17, 1.48, 1.89], "O78": [-1.41, 1.27, -2.1], "O273": [-1.5, -1.26, 2.14], "O222": [1.66, -1.31, 2.11], "O203": [0.2, -2.99, 0.31], "O245": [-0.02, 3.0, -0.23], "O143": [0.68, -1.44, -2.75], "O123": [1.95, 1.55, -2.05], "O215": [3.25, -0.5, 0.28], "O104": [-3.53, -0.85, 0.28], "O119": [0.04, 0.59, -5.21], "Ga2": [-1.06, -0.74, -5.65], "Zn51": [1.67, 0.5, -6.14], "Zn57": [-0.7, 2.21, -5.95]}}, "change of HSE06's formation energy in a cell of twice the area, eV": -0.05, "higher_forms_without_the_electronic_search": {"r²SCAN": [{"eV_higher": 0.37, "net_spin_moment_mu_B": 0, "new_bonds_angstrom": {"In14–O249": 2.38, "Zn24–N274": 2.02, "Zn34–N274": 1.95, "Zn53–N274": 2.13, "Al144–N274": 2.13, "Al146–O228": 1.88, "Al146–N274": 1.81}, "broken_bonds_angstrom": {"Zn53–O119": 3.26, "O78–Al146": 3.58, "Al146–O269": 2.86, "Al149–O257": 2.58}}]}}], "to_add_to_HSE06's_formation_energies_eV": {"with O from amorphous Al₂O₃ that is in equilibrium with the element Al": -5.0}, "agreement_of_the_functionals": {"formation_energies_of_one_sign": "4 of 7"}, "run_times": ["r²SCAN relaxation in our DFT code, 36 runs (273 atoms): 41 to 639 s each on 16 vCPUs (AMD EPYC, Intel Xeon).", "search of the defect's forms with the learned potential PET-MAD, 2 runs (273 atoms): 168 to 373 s each on 16 vCPUs (AMD EPYC).", "r²SCAN single point with a search for lower states in our DFT code, 6 runs (273 atoms): 156 to 671 s each on 16 vCPUs (AMD EPYC).", "r²SCAN rough single points on the proposed forms in our DFT code, 3 runs (273 atoms): 32 to 107 s each on 16 vCPUs (AMD EPYC).", "relaxations with a learned potential, and not DFT, 10 runs (273 atoms): 5 to 19 s each on one shared H100.", "r²SCAN relaxation in our DFT code, 9 runs (273 atoms): 17 to 30 s each on one H100.", "HSE06 relaxation in our DFT code (273 atoms): 400 s on 16 vCPUs (AMD EPYC).", "HSE06 single point with a search for lower states in our DFT code (273 atoms): 607 s on 32 vCPUs (AMD EPYC).", "HSE06 relaxation in our DFT code, 14 runs (273 to 546 atoms): 20 to 169 s each on one H100.", "HSE06 relaxation in our DFT code, 5 runs (273 to 546 atoms): 13 to 44 s each on one H200.", "HSE06 single point with a search for lower states in our DFT code, 11 runs (273 atoms): 40 to 168 s each on one H100.", "HSE06 single point with a search for lower states in our DFT code (273 atoms): 41 s on one H200.", "r²SCAN single point with a search for lower states in our DFT code, 2 runs (273 atoms): 13 to 16 s each on one H100.", "HISS single point with a search for lower states in our DFT code, 4 runs (273 atoms): 54 to 124 s each on one H100.", "HISS single point with a search for lower states in our DFT code (273 atoms): 625 s on 32 vCPUs (AMD EPYC).", "HISS single point with a search for lower states in our DFT code, 3 runs (273 atoms): 53 to 62 s each on one H200.", "TASK single point with a search for lower states in our DFT code, 2 runs (273 atoms): 17 to 18 s each on one H100.", "TASK single point with a search for lower states in our DFT code, 6 runs (273 atoms): 135 to 2,133 s each on 16 vCPUs (AMD EPYC)."]}